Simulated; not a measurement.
{"formula": "Sc4Ru3Sn", "space_group": "R-3m", "property": "plasma frequency and Fermi velocity", "method": {"name": "r²SCAN", "program": "The DFT code and BoltzTraP2 26.3.1", "known_error": "In our tests on 28 metals, its plasma frequencies missed the measured ones by 13% in the median and were mostly too high, most of all in the magnets Fe and FeSn, at 1.7 and 2.6 times the measured."}, "notes": ["BoltzTraP2 interpolated the bands from 396 irreducible k-points. The sums over the Fermi surface are at 300 K, without spin–orbit coupling. The plasma frequency is Drude's, unscreened. All electrons are taken to have one mean free path λ, which isn't calculated. Correlations that make electrons heavier are left out."], "structure": {"cell": {"a": 4.617, "c": 22.905}, "sites": [["Sc", "6c", 0, 0, 0.1161], ["Sc", "6c", 0, 0, 0.3694], ["Ru", "3a", 0, 0, 0], ["Ru", "6c", 0, 0, 0.2489], ["Sn", "3b", 0, 0, 0.5]], "relaxed_in": "r²SCAN", "starting_structure": "a calculated one from the Alexandria database"}, "values": {"plasma_frequency_eV": 3.78, "rms_fermi_velocity_1e5_m_per_s": 4.68, "resistivity_times_mean_free_path_1e-16_ohm_m2": 16.9, "lowest_plasma_frequency_eV": 3.57, "highest_plasma_frequency_eV": 3.87, "resistivity_times_mean_free_path_along_best_axis_1e-16_ohm_m2": 16.1, "resistivity_times_mean_free_path_along_worst_axis_1e-16_ohm_m2": 18.9}, "ground_state": {"method": "r²SCAN", "program": "dft", "energy_above_hull_meV_per_atom": 7, "magnetic_order": "none"}, "notes_on_the_results": {"notes": ["The plasma frequency is 3.87 eV in the ab plane and 3.57 along c, with a root mean square of 3.78. On their own k-mesh, these sums have 0.44 states per eV and atom at the Fermi level.", "The resistivity times λ is 16.1 × 10⁻¹⁶ Ω m² in the ab plane and 18.9 along c, with a harmonic mean of 16.9."]}, "run_times": {"this_property": ["r²SCAN single point with band energies, 2 runs (8 atoms, 392 k-points): 16 s (bands at 58 k-points) and 20 s (bands at 144 k-points) on 4 vCPUs (AMD EPYC).", "r²SCAN single point with band energies, 3 runs (8 atoms, 392 k-points): from 10 s (bands at 320 k-points) to 13 s (bands at 396 k-points) on 16 vCPUs (AMD EPYC), summing to 35 s.", "BoltzTraP2, band interpolation and Boltzmann transport, 3 runs (8 atoms, 3 bands): from 5 s (58 irreducible k-points) to 8 s (396 irreducible k-points) on 4 vCPUs (Intel Xeon), summing to 19 s.", "Together these used 13 vCPU-minutes."]}}